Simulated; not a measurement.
{"formula": "La3Mg3Ir2In", "space_group": "P-62m", "property": "plasma frequency and Fermi velocity", "method": {"name": "r²SCAN", "program": "The DFT code and BoltzTraP2 26.3.1", "known_error": "In our tests on 28 metals, its plasma frequencies missed the measured ones by 13% in the median and were mostly too high, most of all in the magnets Fe and FeSn, at 1.7 and 2.6 times the measured."}, "notes": ["BoltzTraP2 interpolated the bands from 528 irreducible k-points. The sums over the Fermi surface are at 300 K, without spin–orbit coupling. The plasma frequency is Drude's, unscreened. All electrons are taken to have one mean free path λ, which isn't calculated. Correlations that make electrons heavier are left out."], "values": {"plasma_frequency_eV": 2.95, "rms_fermi_velocity_1e5_m_per_s": 3.45, "resistivity_times_mean_free_path_1e-16_ohm_m2": 21.6, "lowest_plasma_frequency_eV": 2.21, "highest_plasma_frequency_eV": 4.04, "resistivity_times_mean_free_path_along_best_axis_1e-16_ohm_m2": 12.0, "resistivity_times_mean_free_path_along_worst_axis_1e-16_ohm_m2": 35.8}, "structure": {"cell": {"a": 7.569, "c": 4.365}, "sites": [["La", "3f", 0.4329, 0, 0], ["Mg", "3g", 0.7478, 0, 0.5], ["Ir", "2d", "1/3", "2/3", 0.5], ["In", "1a", 0, 0, 0]], "relaxed_in": "r²SCAN", "starting_structure": "a calculated one from the Open Quantum Materials Database"}, "ground_state": {"method": "r²SCAN", "program": "dft", "energy_above_hull_meV_per_atom": 65, "magnetic_order": "none"}, "notes_on_the_results": {"notes": ["The plasma frequency is 2.21 eV in the ab plane and 4.04 along c, with a root mean square of 2.95. On their own k-mesh, these sums have 0.67 states per eV and atom at the Fermi level.", "The resistivity times λ is 35.8 × 10⁻¹⁶ Ω m² in the ab plane and 12.0 along c, with a harmonic mean of 21.6."]}, "run_times": {"this_property": ["r²SCAN single point with band energies, 2 runs (9 atoms, 243 k-points): 25 s (bands at 42 k-points) and 33 s (bands at 96 k-points) on 4 vCPUs (AMD EPYC).", "r²SCAN single point with band energies, 5 runs (9 atoms, 243 k-points): from 14 s (bands at 209 k-points) to 38 s (bands at 320 k-points) on 16 vCPUs (AMD EPYC), summing to 2.1 min.", "BoltzTraP2, band interpolation and Boltzmann transport, 4 runs (9 atoms, 6 bands): from 4 s (42 irreducible k-points) to 7 s (528 irreducible k-points) on 4 vCPUs (AMD EPYC), summing to 21 s.", "Together these used 38 vCPU-minutes."]}}